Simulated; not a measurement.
{"formula": "C14H10AgN5O3S2", "space_group": "P2/c", "property": "Bader charges", "method": {"name": "r²SCAN+rVV10, with Bader's analysis of the density", "program": "our DFT code", "known_error": "In our tests on over 100 crystals, our DFT code's and VASP's mean charges of an element differed by 0.01 e in the median, and by about 0.3 e at most, in perchlorates, where our DFT code's match a calculation with all the electrons."}, "notes": ["Sites are numbered by element in the order of the structure's list, and are given only where an element's atoms differ by 0.05 e or more.", "A Bader charge is not an oxidation state: in a salt it's usually smaller, and in an alloy it also counts how the atoms share the space.", "Our own script averages the atoms' charges, and gives any maximum of the density on a bond between two like atoms of a non-metal or metalloid to those atoms.", "The remaining notes are on the crystal's structure and ground state.", "r²SCAN+rVV10 puts Cu's and Ag's filled d levels too high, so such a compound's gap is typically 0.6 to 1.1 eV too narrow, and can close."], "structure": {"cell": {"a": 3.665, "b": 7.841, "c": 25.861, "beta": 94.69}, "sites": [["Ag", "2e", 0, 0.1222, 0.25], ["C", "4g", 0.0141, 0.4867, 0.0739], ["C", "4g", 0.0495, 0.4576, 0.5241], ["C", "4g", 0.1242, 0.3931, 0.6126], ["C", "4g", 0.2443, 0.2451, 0.5918], ["C", "4g", 0.3406, 0.0669, 0.1032], ["C", "4g", 0.4389, 0.1023, 0.8331], ["C", "4g", 0.4992, 0.1619, 0.3571], ["O", "2e", 0, 0.6731, 0.25], ["O", "4g", 0.1589, 0.4329, 0.2873], ["N", "2e", 0, 0.5133, 0.25], ["N", "4g", 0.3617, 0.0552, 0.3179], ["N", "4g", 0.3783, 0.1014, 0.6189], ["H", "4g", 0.0994, 0.3633, 0.4175], ["H", "4g", 0.106, 0.4137, 0.6537], ["H", "4g", 0.1974, 0.1, 0.0665], ["H", "4g", 0.365, 0.2169, 0.8114], ["H", "4g", 0.477, 0.2983, 0.3531], ["S", "4g", 0.23, 0.2527, 0.5248]], "relaxed_in": "r²SCAN+rVV10", "starting_structure": "a measured one from the Crystallography Open Database"}, "values": {"mean_charges_e": {"Ag": 0.65, "C": 0.27, "O": -0.58, "N": -0.89, "H": 0.13, "S": 0.24}, "charges_of_unlike_sites_e": {"C1": 0.01, "C2": -0.19, "C3": 0.04, "C4": 0.21, "C5": 0.31, "C6": 1.04, "C7": 0.45, "N1": 0.88, "N2": -1.27, "N3": -1.39, "H1": 0.08, "H2": 0.15, "H3": 0.1, "H4": 0.21, "H5": 0.13}, "mean_basin_volumes_Å3": {"Ag": 22.1, "C": 10.0, "O": 16.1, "N": 10.6, "H": 5.6, "S": 25.6}}, "ground_state": {"method": "r²SCAN+rVV10", "program": "our DFT code", "energy_above_hull_meV_per_atom": 380, "magnetic_order": "none"}, "notes_on_the_results": {"notes": ["The remaining notes are on the crystal's structure and ground state.", "Its volume ends 6% smaller than in the measured structure from which it began. The calculation leaves out thermal and zero-point expansion."]}, "run_times": {"this_property": ["Our DFT code, r²SCAN+rVV10 single point with Bader charges (70 atoms, 64 k-points): 41 s on 16 vCPUs (AMD EPYC)."]}}